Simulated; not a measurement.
{"formula": "Ag2HfAs2O6", "space_group": "C2/m", "property": "spin–orbit splittings at the band edges", "method": {"name": "r²SCAN with spin–orbit coupling", "program": "dft", "known_error": "In our tests on 11 semiconductors with no atom heavier than tellurium, r²SCAN's split-off energies were typically 5% under the measured ones (in Carrier and Wei, arXiv:cond-mat/0403409), while its gaps are usually too narrow, and its spin splittings have had only one test against measurement (Sakano et al., arXiv:1205.3005)."}, "notes": ["The bands, and so the gap, were made self-consistent with spin–orbit coupling, with no atom moved.", "The crystal has an inversion, which with time reversal keeps every level twofold, so no band's spins are split.", "Coordinates of k are in the reciprocal axes of the conventional cell.", "The remaining notes are on the crystal's structure and ground state.", "r²SCAN puts Cu's and Ag's filled d levels too high, so such a compound's gap is typically 0.8 to 1.5 eV too narrow, and can close."], "values": {"r²SCAN_gap_without_the_coupling_eV": 2.28, "r²SCAN_gap_with_the_coupling_eV": 2.27, "valence_top_at": "Γ", "conduction_bottom_at": "zone-boundary point k = (1, 0, 0)", "valence_spin_splitting_meV": 0, "valence_spin_splitting_coefficient_α_eV_Å": 0, "conduction_spin_splitting_meV": 0, "conduction_spin_splitting_coefficient_α_eV_Å": 0}, "structure": {"cell": {"a": 8.854, "b": 5.564, "c": 7.805, "beta": 104.88}, "sites": [["Ag", "4i", 0.145, 0, 0.4461], ["Hf", "2a", 0, 0, 0], ["As", "4i", 0.2889, 0, 0.758], ["O", "4i", 0.206, 0, 0.9308], ["O", "8j", 0.0846, 0.2543, 0.2004]], "relaxed_in": "r²SCAN", "starting_structure": "a calculated one from the Alexandria database"}, "ground_state": {"method": "r²SCAN", "program": "dft", "energy_above_hull_meV_per_atom": 84, "magnetic_order": "none"}, "notes_on_the_results": {"notes": ["Without the coupling, neither edge is a threefold level that lies clear of the other bands, so no split-off energy is given."]}, "run_times": {"this_property": ["r²SCAN+SOC single point with band energies (11 atoms, 48 k-points, with a search for the band edges over many further k-points): 11 s on 16 vCPUs (AMD EPYC)."]}}